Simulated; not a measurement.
{"formula": "RbLi2Au2Sb2", "space_group": "R-3m", "property": "Mössbauer parameters", "of": {"nucleus": "197Au"}, "method": {"name": "r²SCAN+rVV10", "program": "dft", "known_error": "Those of linear gold(I) were 11 to 38% too small, and those of square-planar gold(III) up to 1.9 mm/s off, most of all where the measured one is near zero."}, "notes": ["Spin–orbit coupling is left out, which can move the gradients at and beside Au and Sb. In our tests it moved some heavy elements' by next to nothing, and Bi's in Bi₂Se₃ by over half.", "The line was fitted to shifts from −1.47 to +2.45 mm/s, so one outside that range may be further off."], "structure": {"cell": {"a": 4.568, "c": 28.597}, "sites": [["Rb", "3a", 0, 0, 0], ["Li", "6c", 0, 0, 0.1418], ["Au", "6c", 0, 0, 0.4456], ["Sb", "6c", 0, 0, 0.2423]], "relaxed_in": "r²SCAN+rVV10", "starting_structure": "a calculated one from the Alexandria database"}, "values": {"sites": {"Au": {"isomer_shift_mm_per_s": null, "quadrupole_splitting_mm_per_s": 2.5, "Vzz_1e21_V_per_m2": 23.5, "asymmetry": 0, "Vzz_axis": "along c"}}}, "ground_state": {"method": "r²SCAN+rVV10", "program": "dft", "energy_above_hull_meV_per_atom": 0, "magnetic_order": "none"}, "notes_on_the_results": {"notes": ["The parameters are for atoms at rest. Velocities are for the γ ray of 77.3 keV. The splitting has the sign of eQVzz, for the ground level's tabulated quadrupole moment Q of +547 mb (Stone, IAEA, INDC(NDS)-0833, 2021).", "At Au the isomer shift comes out as +2.76 mm/s.", "By Löwdin's projections in the DFT code, Au's d orbitals hold 9.74 electrons, and dxy + dx²−y² − (dxz + dyz)/2 − dz² is −0.10, with z along the axis of Vzz. These counts move charge from anions to cations, so they compare only between sites with like neighbours, and to about 0.03 electron. A positive imbalance makes Vzz more positive, but uneven p orbitals, which aren't counted, often outweigh it.", "The isomer shift is against a source in Pt, from the density at the nucleus by a straight line that is fitted to the measured shifts of 12 sites. It misses those by nearly a fifth of their range, so the shift isn't given as a value."]}, "run_times": {"this_property": ["r²SCAN+rVV10 single point with electric field gradients (7 atoms, 2,700 k-points): 77 s on 4 vCPUs (Intel Xeon).", "r²SCAN+rVV10 single point with electric field gradients on a coarser k-mesh as a check (7 atoms, 1,323 k-points): 77 s on 4 vCPUs (Intel Xeon).", "r²SCAN+rVV10 single point (7 atoms, 578 k-points): 27 s on 4 vCPUs (Intel Xeon).", "Together these used 12 vCPU-minutes."]}}